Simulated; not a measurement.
{"formula": "C22H13IO2", "space_group": "P-1", "property": "electric field gradients and quadrupole couplings", "method": {"name": "r²SCAN+rVV10", "program": "dft", "known_error": "In our tests on 74 crystals, 83 quadrupole couplings of various elements lay typically 10% from the measured ones, and within 25% four times in five, though small ones can be far off."}, "notes": ["The gradients are for atoms at rest. Vzz is the tensor's principal value of largest size. A coupling is the size of eQVzz/h, for the isotope's tabulated quadrupole moment Q (Stone, IAEA, INDC(NDS)-0833, 2021). A site's number counts its element's sites in the structure's order.", "Spin–orbit coupling is left out, which can move the gradients at and beside I. In our tests it moved some heavy elements' by next to nothing, and Bi's in Bi₂Se₃ by over half.", "Our tests had no ²H. Where water or a CH₃, NH₃ or NH₄ group turns, a measured coupling is an average, and can be far smaller.", "The remaining notes are on the crystal's structure and ground state.", "In a crystal of molecules, the gap in r²SCAN+rVV10 was typically 35 to 45% narrower than by G₀W₀ in our tests."], "caution": "Some of these results are doubtful; see the notes after them.", "values": {"sites": {"C1": {"Vzz_1e21_V_per_m2": 2.87, "asymmetry": 0.08}, "C2": {"Vzz_1e21_V_per_m2": 3.12, "asymmetry": 0.08}, "C3": {"Vzz_1e21_V_per_m2": 3.05, "asymmetry": 0.07}, "C4": {"Vzz_1e21_V_per_m2": 3.11, "asymmetry": 0.07}, "C5": {"Vzz_1e21_V_per_m2": 3.04, "asymmetry": 0.14}, "C6": {"Vzz_1e21_V_per_m2": -3.61, "asymmetry": 0.76}, "C7": {"Vzz_1e21_V_per_m2": -2.02, "asymmetry": 0.95}, "C8": {"Vzz_1e21_V_per_m2": 3.12, "asymmetry": 0.13}, "C9": {"Vzz_1e21_V_per_m2": 2.03, "asymmetry": 0.68}, "C10": {"Vzz_1e21_V_per_m2": 2.62, "asymmetry": 0.11}, "C11": {"Vzz_1e21_V_per_m2": 2.94, "asymmetry": 0.15}, "C12": {"Vzz_1e21_V_per_m2": 2.93, "asymmetry": 0.06}, "C13": {"Vzz_1e21_V_per_m2": 3.85, "asymmetry": 0.25}, "C14": {"Vzz_1e21_V_per_m2": 2.69, "asymmetry": 0.67}, "C15": {"Vzz_1e21_V_per_m2": 2.61, "asymmetry": 0.6}, "C16": {"Vzz_1e21_V_per_m2": 3.2, "asymmetry": 0.02}, "C17": {"Vzz_1e21_V_per_m2": 3.46, "asymmetry": 0.02}, "C18": {"Vzz_1e21_V_per_m2": 2.86, "asymmetry": 0.1}, "C19": {"Vzz_1e21_V_per_m2": 2.33, "asymmetry": 0.58}, "C20": {"Vzz_1e21_V_per_m2": 2.82, "asymmetry": 0.21}, "C21": {"Vzz_1e21_V_per_m2": 2.19, "asymmetry": 0.86}, "C22": {"Vzz_1e21_V_per_m2": 2.62, "asymmetry": 0.35}, "H1": {"Vzz_1e21_V_per_m2": 2.73, "asymmetry": 0.05, "isotope": "2H", "quadrupole_coupling_size_MHz": 0.189, "highest_NQR_line_MHz": 0.144}, "H2": {"Vzz_1e21_V_per_m2": 2.87, "asymmetry": 0.05, "isotope": "2H", "quadrupole_coupling_size_MHz": 0.198, "highest_NQR_line_MHz": 0.151}, "H3": {"Vzz_1e21_V_per_m2": 2.87, "asymmetry": 0.06, "isotope": "2H", "quadrupole_coupling_size_MHz": 0.198, "highest_NQR_line_MHz": 0.152}, "H4": {"Vzz_1e21_V_per_m2": 2.87, "asymmetry": 0.05, "isotope": "2H", "quadrupole_coupling_size_MHz": 0.198, "highest_NQR_line_MHz": 0.151}, "H5": {"Vzz_1e21_V_per_m2": 2.88, "asymmetry": 0.06, "isotope": "2H", "quadrupole_coupling_size_MHz": 0.199, "highest_NQR_line_MHz": 0.152}, "H6": {"Vzz_1e21_V_per_m2": 2.86, "asymmetry": 0.06, "isotope": "2H", "quadrupole_coupling_size_MHz": 0.198, "highest_NQR_line_MHz": 0.151}, "H7": {"Vzz_1e21_V_per_m2": 2.85, "asymmetry": 0.06, "isotope": "2H", "quadrupole_coupling_size_MHz": 0.197, "highest_NQR_line_MHz": 0.151}, "H8": {"Vzz_1e21_V_per_m2": 2.86, "asymmetry": 0.06, "isotope": "2H", "quadrupole_coupling_size_MHz": 0.198, "highest_NQR_line_MHz": 0.151}, "H9": {"Vzz_1e21_V_per_m2": 2.88, "asymmetry": 0.07, "isotope": "2H", "quadrupole_coupling_size_MHz": 0.199, "highest_NQR_line_MHz": 0.153}, "H10": {"Vzz_1e21_V_per_m2": 2.87, "asymmetry": 0.06, "isotope": "2H", "quadrupole_coupling_size_MHz": 0.198, "highest_NQR_line_MHz": 0.152}, "H11": {"Vzz_1e21_V_per_m2": 2.86, "asymmetry": 0.05, "isotope": "2H", "quadrupole_coupling_size_MHz": 0.198, "highest_NQR_line_MHz": 0.151}, "H12": {"Vzz_1e21_V_per_m2": 2.85, "asymmetry": 0.06, "isotope": "2H", "quadrupole_coupling_size_MHz": 0.197, "highest_NQR_line_MHz": 0.151}, "H13": {"Vzz_1e21_V_per_m2": 2.87, "asymmetry": 0.06, "isotope": "2H", "quadrupole_coupling_size_MHz": 0.198, "highest_NQR_line_MHz": 0.152}, "O1": {"Vzz_1e21_V_per_m2": -14.1, "asymmetry": 0.1, "isotope": "17O", "quadrupole_coupling_size_MHz": 8.72, "highest_NQR_line_MHz": 2.61}, "O2": {"Vzz_1e21_V_per_m2": 15.4, "asymmetry": 0.53, "isotope": "17O", "quadrupole_coupling_size_MHz": 9.53, "highest_NQR_line_MHz": 2.72}, "I": {"Vzz_1e21_V_per_m2": 111, "asymmetry": 0.1, "Vzz_axis": "towards a neighbouring C", "isotope": "127I", "quadrupole_coupling_size_MHz": 1846, "highest_NQR_line_MHz": 553}}}, "structure": {"cell": {"a": 9.277, "b": 9.689, "c": 10.694, "alpha": 99.38, "beta": 92.44, "gamma": 119.17}, "sites": [["C", "2i", 0.0215, 0.325, 0.039], ["C", "2i", 0.0366, 0.6618, 0.8435], ["C", "2i", 0.0792, 0.7116, 0.0753], ["C", "2i", 0.1221, 0.0525, 0.8626], ["C", "2i", 0.1569, 0.1455, 0.7699], ["C", "2i", 0.1872, 0.5004, 0.5319], ["C", "2i", 0.1941, 0.6811, 0.8448], ["C", "2i", 0.2173, 0.7161, 0.4051], ["C", "2i", 0.2324, 0.6632, 0.5155], ["C", "2i", 0.2413, 0.7381, 0.0759], ["C", "2i", 0.2458, 0.0901, 0.9615], ["C", "2i", 0.2605, 0.877, 0.4187], ["C", "2i", 0.2869, 0.6713, 0.7339], ["C", "2i", 0.2894, 0.7661, 0.6351], ["C", "2i", 0.2971, 0.7205, 0.9594], ["C", "2i", 0.316, 0.2772, 0.7767], ["C", "2i", 0.3174, 0.9806, 0.5392], ["C", "2i", 0.3334, 0.9268, 0.6493], ["C", "2i", 0.4063, 0.2212, 0.9685], ["C", "2i", 0.4403, 0.3144, 0.8747], ["C", "2i", 0.4559, 0.7157, 0.8027], ["C", "2i", 0.4598, 0.7409, 0.9312], ["H", "2i", 0.039, 0.3608, 0.2458], ["H", "2i", -0.0011, 0.9491, 0.8573], ["H", "2i", 0.0306, 0.7203, 0.1648], ["H", "2i", 0.0614, 0.1148, 0.6914], ["H", "2i", 0.1454, 0.341, 0.0366], ["H", "2i", 0.1704, 0.6331, 0.3128], ["H", "2i", 0.2193, 0.015, 0.0317], ["H", "2i", 0.2508, 0.9245, 0.3357], ["H", "2i", 0.3215, 0.7709, 0.1651], ["H", "2i", 0.3432, 0.3505, 0.7052], ["H", "2i", 0.3505, 0.1058, 0.5468], ["H", "2i", 0.3764, 1.0078, 0.7425], ["H", "2i", 0.4359, 0.5826, 0.1203], ["O", "2i", 0.1354, 0.3753, 0.4541], ["O", "2i", 0.21, 0.5055, 0.6597], ["I", "2i", 0.3663, 0.2977, 0.3017]], "relaxed_in": "r²SCAN+rVV10", "starting_structure": "a measured one from the Crystallography Open Database"}, "ground_state": {"method": "r²SCAN+rVV10", "program": "dft", "energy_above_hull_meV_per_atom": 220, "magnetic_order": "none"}, "notes_on_the_results": {"notes": ["By Löwdin's projections, I's p orbital along the axis of Vzz holds 1.07 electrons, and the two across it 1.93 each on average. These counts move charge from anions to cations, so they compare only between sites with like neighbours, and to about 0.03 electron. In our tests such counts followed large changes of a gradient, but not always those of about 10%.", "Where the asymmetry is near 1, Vzz's sign and axis say little.", "The remaining notes are on the crystal's structure and ground state.", "Its volume ends 6% smaller than in the measured structure from which it began. The calculation leaves out thermal and zero-point expansion."]}, "run_times": {"this_property": ["r²SCAN+rVV10 single point with electric field gradients (76 atoms, 48 k-points): 27 s on 16 vCPUs (AMD EPYC).", "r²SCAN+rVV10 single point (76 atoms, 48 k-points): 36 s on 16 vCPUs (AMD EPYC).", "Together these used 17 vCPU-minutes."]}}